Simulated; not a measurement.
{"formula": "ScNiZn", "space_group": "P-62m", "property": "relaxed structure and formation energy", "method": {"name": "r²SCAN", "program": "dft", "known_error": "On alloys and other crystals with few anions or none in our tests, it missed measured formation enthalpies by 0.05 eV per atom and volumes by 1.5% on average. Its competing phases and elements may have used any of our builds. Put on one zero, their energies agreed within 0.13 meV per atom in nine of ten, but about one magnetic run in fifty ended in another state."}, "notes": ["A learned potential took the relaxation's first steps, and DFT finished it. No distortion of lower symmetry was looked for, except any that an order of spins or orbitals brings, so the crystal may be unstable against one.", "The hull is built from a list of measured and predicted phases of these elements, in the same method. Most of those were relaxed by a learned potential and then loosely by DFT, which in a few left the potential's cell as it was.", "In our tests the cohesive energies of 22 transition metals missed by 0.4 eV per atom on average, and a compound carries its elements' errors in proportion.", "The states at the Fermi level are averaged over about 0.1 eV.", "A label such as Ni1 counts that element's sites, in the structure's order.", "The formation energy is relative to hcp Sc (ferromagnetic in r²SCAN, unlike the real metal; the moments lower that metal by about 40 meV per Sc atom), ferromagnetic fcc Ni and hcp Zn."], "values": {"formation_energy_eV_per_atom": -0.444, "energy_above_hull_meV_per_atom": 36, "cohesive_energy_eV_per_atom": 3.83, "band_gap_eV": 0.0, "states_at_fermi_level_per_eV_per_atom": 0.78, "unenhanced_sommerfeld_coefficient_mJ_per_K2_per_mol_of_atoms": 1.83, "density_g_per_cm3": 6.1, "volume_Å3_per_atom": 15.33, "magnetic_order": "none", "dimensions_of_bonding": 3, "is_polar": false, "nearest_neighbours_Å": {"Ni–Zn": 2.45, "Sc–Ni": 2.7}, "neighbours": {"Sc": "5 Ni (4 at 2.70 and 1 at 2.73 Å), 6 Zn (2 at 2.89 and 4 at 2.97 Å) and 6 Sc at 3.53 Å", "Ni1": "6 Zn at 2.45 Å and 3 Sc at 2.73 Å", "Ni2": "3 Zn at 2.55 Å and 6 Sc at 2.70 Å", "Zn": "4 Ni (2 at 2.45 and 2 at 2.55 Å), 6 Sc (2 at 2.89 and 4 at 2.97 Å) and 2 Zn at 2.94 Å"}, "shortest_distances_of_other_pairs_Å": {"Ni–Ni": 3.53}, "lowest_mixture_of_other_formulas": [{"formula": "Sc2Ni2Zn3", "space_group": "C2/m", "share_of_atoms": 0.583, "formation_energy_eV_per_atom": -0.447, "structure_is_by_analogy": true}, {"formula": "Sc2Ni2Zn", "space_group": "Immm", "share_of_atoms": 0.417, "formation_energy_eV_per_atom": -0.493, "structure_is_from": "OQMD"}], "energy_above_that_mixture_meV_per_atom": 22}, "structure": {"cell": {"a": 6.717, "c": 3.532}, "sites": [["Sc", "3f", 0.4064, 0, 0], ["Ni", "1a", 0, 0, 0], ["Ni", "2d", "1/3", "2/3", 0.5], ["Zn", "3g", 0.7476, 0, 0.5]], "relaxed_in": "r²SCAN", "before_relaxation": {"source": "a calculated one from the Open Quantum Materials Database", "space_group": "P-62m", "cell": {"a": 6.756, "c": 3.553}, "sites": [["Sc", "3f", 0.4055, 0, 0], ["Ni", "1a", 0, 0, 0], ["Ni", "2d", "1/3", "2/3", 0.5], ["Zn", "3g", 0.7456, 0, 0.5]]}}, "notes_on_the_results": {"notes": ["The crystal lies 36 meV per atom above another structure of this formula, one built by analogy with a form of ScPdZn, in space group Cmcm. That structure has a formation energy of −0.480 eV per atom and 15.3 Å³ per atom, and is listed with 6 atoms in its primitive cell. On its own mesh of k-points, that structure's gap is zero in r²SCAN.", "No lower state came from starting with parallel or opposed spins."]}, "run_times": {"relaxation_and_ground_state": ["The learned potential PET-OMat, first guess at the structure, which DFT may not use (9 atoms): 5 s on 4 vCPUs (AMD EPYC).", "r²SCAN single point, 9 runs: from 18 s (9 atoms, 112 k-points, spin-polarised) to 72 s (18 atoms, 135 k-points, spin-polarised, light settings) on 4 vCPUs (Intel Xeon), summing to 5.3 min.", "r²SCAN single point, 3 runs (18 atoms, 180 k-points, spin-polarised, light settings): 36 to 47 s each on 16 vCPUs, summing to 2.0 min.", "r²SCAN relaxation (9 atoms, 396 k-points, 6 steps): 52 s on 4 vCPUs (Intel Xeon).", "r²SCAN relaxation (9 atoms, 896 k-points, 5 steps): 22 s on 16 vCPUs (Intel Xeon).", "r²SCAN single point with band energies (9 atoms, 396 k-points, bands at 158 k-points): 17 s on 16 vCPUs (Intel Xeon).", "Together these used 67 vCPU-minutes."]}}